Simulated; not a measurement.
{"material": "amorphous SiO₂/largely crystalline HfO₂ with an oxide layer of 75% Ba and 25% W", "family": "dipole layers between amorphous silica and largely crystalline hafnia", "design": {"dopant": "W", "codopant": "Ba", "share": 75}, "added_cations_1e14_per_cm2": {"Ba": 5.44, "W": 1.81}, "method": "Learned potentials made this structure. NEP89 quenched the two films, and PET-MAD relaxed them, and then, with every mass set to 25 u, melted the middle of the stack at 5000 K, held it at 3200 K for 4.5 ps, cooled it to 1400 K in 9 ps and then to 100 K, and relaxed it. r²SCAN at 500 eV (PAW, Γ point, dipole correction) then relaxed it for up to 12 steps, towards 0.12 eV/Å. Atoms tagged 0 stayed where the potentials put them, and those tagged 2 moved as one body. The undoped stacks' and crystalline oxides' values were calculated beforehand in the DFT code, with the same PAW files. A threshold shift is the vacuum step of a blank, which is the same stack with a layer of HfO₂, less this stack's.", "check_against_measurements": "This method missed its check: for six elements, differences between mean shifts were 0.32 V off, where 0.25 was allowed and predicting no change gives 0.44. That supports a large change's direction, and not its size. The other quantities are unchecked. No measured shift was compared for Ba. No measured shift was compared for W.", "limits": "There is no silicon channel, gate metal or fixed charge, and the layer was put at the interface by hand. The potentials have no explicit long-range electrostatics. PET-MAD's energies favour large dipoles more than r²SCAN's do, so it probably exaggerates differences between layers. The slab's free faces can set its gap. The melt's height is fixed by an assumed volume for each oxide, which the added thickness mostly repeats.", "note": "This is one small glass. Its step scatters from glass to glass by 0.6 to 1.2 V, depending on the layer, so only the mean of many is a prediction. A state's shares are as the DFT code divides it among the atoms, and another division would give other shares.", "zero_of_the_shifts": "The blank only adds HfO₂ to HfO₂, which should shift nothing, yet its vacuum step lies 0.26 ± 0.05 V from that of the stack with no layer, for an unknown cause. So the zero of these shifts is unsure by about that much, and those from the blank were mostly more negative than the measured ones.", "threshold_shift_of_all_cells_V": {"mean": -1.109, "standard_error": 0.077, "cells": 126, "mean_from_the_stack_with_no_layer": -0.844}, "r2SCAN": {"vacuum_step_hafnia_less_silica_eV": -0.368, "slab_gap_eV": 3.038, "highest_filled_state_shares": {"Si": 0.0, "O": 0.95, "Hf": 0.04, "Ba": 0.01, "W": 0.0}, "lowest_empty_state_shares": {"Si": 0.01, "O": 0.37, "Hf": 0.03, "Ba": 0.01, "W": 0.58}, "threshold_shift_V": -1.427, "largest_force_left_eV_per_angstrom": 0.091, "dopants": {"Ba": {"effective_coordination_number": 5.81, "oxygen_bond_angstrom": 2.711, "share_of_its_oxygens_on_Si": 0.61, "share_of_its_oxygens_on_Hf": 0.32}, "W": {"effective_coordination_number": 4.69, "oxygen_bond_angstrom": 1.844, "share_of_its_oxygens_on_Si": 0.3, "share_of_its_oxygens_on_Hf": 0.4}}, "Si_O_Si_bridges": 41, "oxygens_on_one_Si": 13, "O_O_bonds": 0}, "structure_from_the_learned_potentials": {"cell_angstrom": [10.5, 10.5, 30.0], "elements": "Si O O Si O O Si O O O O O O O O O O O Si Si O Si O O O O Si Si O O Si O O Si Si O Si O Si Si O O O O Si Si O O O O O O O Si Si O O O Si Si Si O O Si O O O Si O O O Si O O O O Hf O O O O Hf O O O O Hf O O O O O O Hf O Hf O O Hf O O O O Hf Hf Hf Hf Hf O Hf Hf Hf Hf O Hf Hf Hf O Hf O O O O Hf O Hf O O O O O O O O O O Hf O O Hf O Hf O O O Ba O O O O Ba O O W Ba W O O Ba O O O Ba Ba", "tags": "00100110100011011001000010011011101100100111100001101101110010010111010111121121111211222212122221221222112121112122112211122111221212221122211211111111111111111111", "positions_angstrom": [[9.808, 4.388, 6.091], [6.827, 3.411, 7.885], [2.475, 2.675, 14.562], [0.954, 9.727, 6.538], [6.502, 7.398, 5.542], [4.975, 6.701, 9.914], [2.979, 4.487, 9.249], [2.878, 5.903, 8.447], [8.564, 7.454, 9.881], [0.759, 0.532, 5.552], [5.803, 4.938, 6.094], [9.678, 7.114, 7.546], [5.523, 5.764, 12.358], [5.953, 1.843, 9.769], [9.866, 4.404, 7.706], [3.008, 8.279, 9.37], [9.098, 1.172, 12.219], [4.779, 7.23, 7.379], [6.358, 0.833, 6.526], [8.684, 0.035, 11.159], [8.28, 4.0, 5.696], [10.03, 7.358, 5.983], [0.396, 3.266, 5.598], [7.738, 0.859, 7.425], [6.957, 4.894, 14.709], [0.888, 8.255, 5.857], [6.811, 3.658, 6.288], [9.612, 7.581, 11.195], [4.503, 0.184, 11.242], [4.859, 0.7, 7.242], [10.431, 3.696, 9.017], [3.022, 7.836, 12.052], [6.006, 5.343, 17.184], [3.263, 0.778, 7.677], [5.798, 3.307, 9.123], [3.449, 4.765, 10.788], [3.914, 7.117, 8.722], [10.159, 9.804, 7.56], [5.885, 1.09, 11.212], [6.037, 6.415, 6.737], [4.265, 3.652, 8.704], [1.516, 5.251, 14.993], [6.11, 4.389, 10.28], [1.536, 3.746, 9.121], [4.969, 5.394, 10.951], [0.844, 1.93, 6.403], [7.196, 6.24, 7.896], [6.655, 10.052, 5.545], [10.175, 5.834, 5.416], [2.456, 1.667, 12.022], [0.677, 7.597, 10.671], [2.39, 1.992, 6.966], [1.873, 9.923, 10.948], [2.953, 0.616, 10.865], [7.415, 8.677, 5.939], [9.269, 9.128, 11.659], [9.535, 3.473, 10.227], [3.07, 1.048, 9.281], [9.21, 0.554, 8.072], [8.287, 7.394, 8.314], [9.505, 1.213, 13.814], [6.299, 2.237, 5.682], [8.869, 8.301, 5.295], [2.146, 8.315, 10.811], [10.222, 1.77, 7.603], [9.235, 6.521, 12.296], [7.046, 10.411, 11.132], [5.695, 5.293, 15.563], [7.6, 8.695, 7.582], [9.137, 0.459, 9.661], [2.43, 9.941, 7.206], [2.171, 1.324, 13.642], [4.566, 0.401, 18.874], [1.045, 5.332, 19.091], [7.884, 3.156, 19.0], [6.295, 9.075, 24.694], [6.304, 4.395, 19.315], [2.522, 7.993, 20.296], [2.797, 9.078, 24.696], [10.125, 2.599, 19.895], [9.968, 7.852, 20.185], [2.965, 9.564, 19.01], [8.062, 0.391, 19.023], [4.541, 6.672, 22.691], [3.171, 0.18, 14.148], [6.314, 8.587, 17.196], [4.54, 2.674, 24.268], [9.793, 6.636, 24.652], [1.043, 9.397, 22.882], [2.793, 3.823, 24.705], [8.034, 5.726, 19.059], [6.291, 1.381, 24.638], [9.846, 4.074, 17.196], [2.794, 0.012, 23.162], [1.036, 1.426, 22.682], [6.295, 0.012, 23.165], [4.539, 1.422, 22.682], [2.889, 0.215, 20.993], [9.794, 0.016, 23.168], [9.795, 9.08, 24.7], [9.794, 5.401, 21.09], [4.544, 9.395, 22.876], [8.044, 1.425, 22.686], [4.545, 7.928, 24.272], [1.029, 1.25, 20.505], [8.079, 1.647, 20.508], [1.041, 2.674, 24.272], [2.885, 4.326, 19.008], [6.288, 3.823, 24.695], [0.969, 6.687, 20.597], [8.244, 6.965, 20.612], [9.618, 4.387, 19.053], [8.046, 7.928, 24.273], [7.042, 8.401, 20.24], [6.292, 5.263, 23.171], [2.792, 5.264, 23.178], [4.38, 6.943, 20.68], [4.647, 3.237, 18.891], [1.044, 7.93, 24.277], [9.791, 1.384, 24.643], [6.206, 5.706, 20.991], [4.462, 5.803, 19.076], [4.774, 8.341, 19.272], [9.793, 5.266, 23.179], [8.047, 6.674, 22.69], [4.731, 7.161, 17.432], [9.769, 0.4, 21.132], [6.235, 0.374, 20.925], [8.044, 4.148, 22.885], [8.047, 9.397, 22.88], [2.873, 5.494, 21.019], [2.794, 6.635, 24.648], [7.116, 0.459, 16.661], [2.789, 1.381, 24.633], [1.042, 4.15, 22.89], [6.296, 6.632, 24.643], [6.399, 9.803, 19.032], [3.16, 8.462, 17.263], [4.539, 4.145, 22.88], [8.041, 2.677, 24.272], [9.791, 3.825, 24.704], [4.545, 1.753, 20.462], [2.568, 2.721, 20.254], [1.039, 6.677, 22.694], [8.715, 0.022, 14.646], [9.663, 1.548, 17.09], [6.068, 2.024, 12.467], [6.21, 9.296, 14.463], [3.162, 5.478, 17.056], [9.17, 2.633, 14.438], [5.335, 1.627, 14.854], [2.101, 3.219, 17.271], [8.691, 8.181, 15.942], [7.44, 9.427, 15.735], [2.648, 8.181, 14.593], [2.638, 4.175, 15.821], [1.327, 0.2, 18.811], [4.927, 6.761, 15.399], [9.314, 5.609, 15.327], [0.619, 0.865, 13.91], [6.24, 2.904, 20.807], [4.486, 4.139, 15.294], [7.918, 4.107, 12.318], [5.732, 8.224, 12.168]]}, "structure_after_r2SCAN": {"cell_angstrom": [10.5, 10.5, 30.0], "elements": "Si O O Si O O Si O O O O O O O O O O O Si Si O Si O O O O Si Si O O Si O O Si Si O Si O Si Si O O O O Si Si O O O O O O O Si Si O O O Si Si Si O O Si O O O Si O O O Si O O O O Hf O O O O Hf O O O O Hf O O O O O O Hf O Hf O O Hf O O O O Hf Hf Hf Hf Hf O Hf Hf Hf Hf O Hf Hf Hf O Hf O O O O Hf O Hf O O O O O O O O O O Hf O O Hf O Hf O O O Ba O O O O Ba O O W Ba W O O Ba O O O Ba Ba", "tags": "00100110100011011001000010011011101100100111100001101101110010010111010111121121111211222212122221221222112121112122112211122111221212221122211211111111111111111111", "positions_angstrom": [[9.808, 4.388, 6.091], [6.827, 3.411, 7.885], [2.859, 3.182, 14.293], [0.954, 9.727, 6.538], [6.502, 7.398, 5.542], [4.967, 6.734, 9.921], [2.981, 4.488, 9.252], [2.878, 5.903, 8.447], [8.582, 7.515, 9.868], [0.759, 0.532, 5.552], [5.803, 4.938, 6.094], [9.678, 7.114, 7.546], [5.511, 5.784, 12.352], [6.007, 1.876, 9.799], [9.866, 4.404, 7.706], [3.063, 8.331, 9.364], [9.305, 1.239, 12.146], [4.779, 7.23, 7.379], [6.358, 0.833, 6.526], [8.765, 0.07, 11.185], [8.28, 4.0, 5.696], [10.03, 7.358, 5.983], [0.396, 3.266, 5.598], [7.738, 0.859, 7.425], [7.405, 5.311, 14.371], [0.888, 8.255, 5.857], [6.811, 3.658, 6.288], [9.704, 7.658, 11.103], [4.604, 0.198, 11.223], [4.859, 0.7, 7.242], [10.448, 3.623, 8.97], [2.969, 7.986, 12.099], [6.509, 5.904, 16.801], [3.263, 0.778, 7.677], [5.8, 3.319, 9.13], [3.446, 4.797, 10.78], [3.914, 7.117, 8.722], [10.159, 9.804, 7.56], [5.972, 1.132, 11.258], [6.037, 6.415, 6.737], [4.265, 3.652, 8.704], [2.024, 5.847, 14.602], [6.098, 4.44, 10.246], [1.547, 3.734, 9.092], [4.962, 5.43, 10.946], [0.844, 1.93, 6.403], [7.196, 6.24, 7.896], [6.655, 10.052, 5.545], [10.175, 5.834, 5.416], [2.739, 1.943, 11.828], [0.73, 7.77, 10.512], [2.39, 1.992, 6.966], [1.962, 10.072, 10.965], [3.093, 0.712, 10.829], [7.415, 8.677, 5.939], [9.351, 9.159, 11.682], [9.544, 3.352, 10.161], [3.15, 1.087, 9.249], [9.21, 0.554, 8.072], [8.287, 7.394, 8.314], [9.904, 1.593, 13.623], [6.299, 2.237, 5.682], [8.869, 8.301, 5.295], [2.191, 8.449, 10.789], [10.222, 1.77, 7.603], [9.47, 6.514, 12.149], [7.137, 10.468, 11.209], [6.159, 5.774, 15.205], [7.6, 8.695, 7.582], [9.155, 0.425, 9.65], [2.43, 9.941, 7.206], [2.56, 1.787, 13.476], [5.141, 1.165, 18.356], [1.639, 6.084, 18.634], [8.489, 3.894, 18.538], [6.902, 9.856, 24.226], [6.914, 5.134, 18.855], [3.11, 8.746, 19.852], [3.404, 9.858, 24.227], [10.73, 3.35, 19.445], [10.563, 8.593, 19.671], [3.554, 10.318, 18.59], [8.68, 1.138, 18.62], [5.148, 7.453, 22.223], [3.499, 0.619, 14.051], [6.924, 8.945, 16.825], [5.147, 3.455, 23.799], [10.4, 7.417, 24.184], [1.65, 10.177, 22.414], [3.4, 4.603, 24.237], [8.642, 6.452, 18.57], [6.898, 2.162, 24.17], [10.506, 4.688, 16.754], [3.401, 0.792, 22.694], [1.643, 2.207, 22.214], [6.902, 0.793, 22.697], [5.146, 2.202, 22.214], [3.501, 0.952, 20.511], [10.402, 0.797, 22.7], [10.402, 9.86, 24.232], [10.398, 6.16, 20.622], [5.151, 10.175, 22.408], [8.651, 2.206, 22.218], [5.152, 8.709, 23.804], [1.63, 2.006, 20.054], [8.686, 2.412, 20.062], [1.648, 3.455, 23.804], [3.459, 5.059, 18.638], [6.895, 4.604, 24.227], [1.552, 7.448, 20.132], [8.84, 7.707, 20.119], [10.229, 5.127, 18.573], [8.653, 8.709, 23.805], [7.67, 9.142, 19.709], [6.899, 6.043, 22.703], [3.399, 6.044, 22.71], [4.983, 7.718, 20.216], [5.225, 3.981, 18.485], [1.651, 8.711, 23.809], [10.398, 2.164, 24.175], [6.807, 6.474, 20.511], [5.012, 6.556, 18.632], [5.344, 9.119, 18.815], [10.4, 6.047, 22.71], [8.654, 7.455, 22.222], [5.207, 7.794, 16.963], [10.385, 1.159, 20.672], [6.806, 1.111, 20.43], [8.651, 4.929, 22.417], [8.654, 10.178, 22.412], [3.467, 6.254, 20.565], [3.401, 7.416, 24.18], [7.507, 0.783, 16.463], [3.396, 2.162, 24.165], [1.65, 4.93, 22.422], [6.904, 7.413, 24.175], [6.987, 10.558, 18.528], [3.684, 9.157, 16.82], [5.146, 4.926, 22.412], [8.649, 3.457, 23.804], [10.398, 4.606, 24.236], [5.155, 2.497, 20.004], [3.169, 3.47, 19.876], [1.646, 7.458, 22.226], [9.352, 0.474, 14.682], [10.268, 2.167, 16.789], [6.14, 2.108, 12.482], [6.912, 9.741, 14.104], [3.654, 6.141, 16.632], [9.54, 3.062, 14.079], [5.575, 1.929, 14.986], [2.661, 3.85, 16.974], [9.254, 8.487, 15.504], [8.021, 9.772, 15.457], [2.333, 8.819, 14.548], [3.112, 4.768, 15.478], [1.914, 0.949, 18.345], [5.457, 7.266, 14.96], [9.798, 5.95, 14.749], [1.017, 1.302, 13.716], [6.848, 3.647, 20.357], [4.95, 4.606, 15.021], [7.994, 4.181, 12.138], [5.641, 8.266, 12.369]]}, "run_times": ["melt and quench of 2 cells with the learned potential PET-MAD, 64 runs (164 atoms): 1,806 to 5,911 s each on 4 vCPUs (AMD EPYC, Intel Xeon).", "r²SCAN relaxation, 127 runs (164 atoms): 127 to 850 s each on 16 vCPUs (AMD EPYC, Intel Xeon).", "HSE06 single point, 4 runs (164 atoms): 457 to 719 s each on 16 vCPUs (AMD EPYC)."]}